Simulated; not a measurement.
{"formula": "TiCo3Ir2Al2", "space_group": "P-4m2", "property": "orbital make-up of the electronic states", "method": {"name": "r²SCAN, with Löwdin's projections of the states", "program": "our DFT code", "known_error": "In our tests on 61 crystals, our DFT code and VASP agreed within 0.05 eV on a centre and 1 point on a share nine times in ten, but another choice of orbitals often changes a share by 10 to 60% of itself, and typically moves a centre by 0.1 eV, or by 0.3 for an early metal's d and 0.7 for a metal's p."}, "notes": ["Our DFT code projects the states on free atoms' orbitals, made orthogonal by Löwdin's method, and our own script averages over energy, so counts and shares are approximate.", "A shell's centre is the mean energy of the middle 80% of its filled states, over all its element's atoms, and its marks are the means around their 10% and 90% points. Its count includes its share of the bonds, so a formally empty shell has one too.", "Energies are from the Fermi level, and states are counted down to −12 eV, or −17 for Ti 3d and Al 3p. A shell may have gaps between its marks, so its centre is a mean and needn't be a level. Weight in a distant band can pull a mark far out, and the centre too.", "Densities of states are of both spins, and are converged to about 5%, except beside narrow peaks and in dips. Those at the Fermi level are averaged over about 0.1 eV, so beside a steep edge they take in its tail.", "The rest of the states lies in shells that aren't named, such as most elements' outer s, or in no orbital, as between the atoms. Most metals' empty p shells aren't projected on, so their neighbours' counts and shares take in part of that weight.", "These states are calculated without spin–orbit coupling, which would split Ir 5d.", "The remaining notes are on the crystal's structure and ground state.", "r²SCAN puts the magnetic metals Cr, Fe and Co too low in energy beside many of their compounds, so one that has been made can seem unstable, most of all where that element is among its competing phases.", "r²SCAN can give a metal moments that are too large, or that the real one lacks, and can choose the wrong order."], "values": {"filled_shells": {"Ti 3d": {"electrons_per_atom": 2.9, "centre_eV": -3.02, "lower_mark_eV": -5.7, "upper_mark_eV": -0.9}, "Co 3d": {"electrons_per_atom": 7.8, "centre_eV": -2.61, "lower_mark_eV": -4.9, "upper_mark_eV": -1.0}, "Ir 5d": {"electrons_per_atom": 8.1, "centre_eV": -3.73, "lower_mark_eV": -5.7, "upper_mark_eV": -1.6}, "Al 3p": {"electrons_per_atom": 2.5, "centre_eV": -4.23, "lower_mark_eV": -7.1, "upper_mark_eV": -1.3}}, "states_at_the_fermi_level_per_eV_per_atom": 0.28, "mean_states_per_eV_per_atom_in_ranges_from_the_fermi_level": {"−1.5 to 0 eV": 0.66, "−0.3 to 0 eV": 0.28, "0 to 0.3 eV": 0.48, "0 to 1.5 eV": 0.67}, "shares_at_the_fermi_level_percent": {"Co 3d": 45, "Ir 5d": 17, "Al 3p": 15, "Ti 3d": 12, "the rest": 11}, "states_at_the_fermi_level_per_eV_per_atom_of_its_element": {"Ti 3d": 0.28, "Co 3d": 0.34, "Ir 5d": 0.19, "Al 3p": 0.17}}, "structure": {"cell": {"a": 4.19, "c": 5.904}, "sites": [["Ti", "1a", 0, 0, 0], ["Co", "1c", 0.5, 0.5, 0.5], ["Co", "2g", 0, 0.5, 0.263], ["Ir", "2g", 0, 0.5, 0.7493], ["Al", "1b", 0.5, 0.5, 0], ["Al", "1d", 0, 0, 0.5]], "relaxed_in": "r²SCAN", "starting_structure": "a calculated one from the Open Quantum Materials Database"}, "ground_state": {"method": "r²SCAN", "program": "our DFT code", "energy_above_hull_meV_per_atom": 83, "magnetic_order": "ferromagnetic"}, "notes_on_the_results": {"notes": ["Within 1.5 eV of the Fermi level the density of states, per eV and atom and averaged over about 0.1 eV, is highest (1.75) at the lower end of that range. Within 1.5 eV of the Fermi level it is lowest (0.25) at −0.10 eV."]}, "run_times": {"this_property": ["Our DFT code, r²SCAN single point with density of states (8 atoms, 486 k-points, 2,816-point k-mesh for the density of states, spin-polarised): 47 s on 16 vCPUs (AMD EPYC)."]}}